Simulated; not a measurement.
{"formula": "BiMgVO5", "space_group": "P2_1/c", "property": "point defect", "of": {"defect": "N on O's site", "site": ["O", "4e", 0.2958, 0.5699, 0.8261]}, "method": {"name": "DD-RSH-CAM supercell at one k-point, with the atoms held where r²SCAN left them after a search in PBEsol, and corrected for its size", "program": "VASP 6.6.1, with our DFT code for the band gap and the permittivities, and pydefect 0.10.1 for the correction", "known_error": "Four deep acceptors' levels were 0.4 to 1.2 eV deeper than measured."}, "notes": ["Only the nearest neighbours are listed, so longer bonds may be left out.", "The remaining notes are on the crystal's structure and ground state.", "With spin–orbit coupling a gap in r²SCAN is usually too narrow, so it needn't be nearer the real one than the gap without."], "caution": "Some of these results are doubtful; see the notes after them.", "values": {"host_band_gap_eV": 5.64, "stable_charges": [3, 2, 0, -1], "transition_levels": [{"charges": "+3/+2", "above_valence_band_eV": 0.36, "below_conduction_band_eV": 5.28}, {"charges": "+2/0", "above_valence_band_eV": 1.94, "below_conduction_band_eV": 3.7}, {"charges": "0/-1", "above_valence_band_eV": 2.58, "below_conduction_band_eV": 3.06}]}, "structure": {"cell": {"a": 5.31, "b": 11.605, "c": 7.847, "beta": 113.03}, "sites": [["Bi", "4e", 0.0656, 0.0947, 0.1796], ["Mg", "4e", 0.4491, 0.079, 0.8236], ["V", "4e", 0.1897, 0.6492, 0.9732], ["O", "4e", 0.1493, 0.1729, 0.6311], ["O", "4e", 0.2373, 0.0261, 0.9837], ["O", "4e", 0.2569, 0.5731, 0.1741], ["O", "4e", 0.2958, 0.5699, 0.8261], ["O", "4e", 0.3261, 0.7145, 0.5155]], "relaxed_in": "r²SCAN", "starting_structure": "a calculated one from the Materials Project"}, "ground_state": {"method": "r²SCAN", "program": "our DFT code", "energy_above_hull_meV_per_atom": 0, "magnetic_order": "none"}, "notes_on_the_results": {"notes": ["Charges from +3 to −1 were calculated, in a supercell of 96 atoms whose images lie 10.4 Å apart. There, at one mean-value k-point, away from Γ, VASP relaxed 19 defect structures with PBEsol, and then, with r²SCAN, the best at each charge that the defect held. A relaxation stops, often at its first step in the second functional, once it is predicted to gain under 4 meV more in the first or 8 meV in the second, and that gain is counted. One that runs out of steps may have up to 50 meV left. The size correction (after Kumagai and Oba) uses a static permittivity of 9 to 22 by axis. Of three sites it is on the one that is lowest at a charge of −1, by 0.01 and 0.39 eV in PBEsol. Its other charges were started only there, and on another site its levels may differ. Of the five sites that O has, only three were calculated.", "VASP then ran DD-RSH-CAM on five of the defect's structures and on the perfect cell, with the atoms held. Those are the states that were stable in r²SCAN or might become so, and the hybrid hasn't tested any other charge. The valence-band top is the perfect cell's highest level, moved by r²SCAN's step from its k-point to the true top, and the gap of 5.6 eV is DD-RSH-CAM's by our DFT code. These values leave out spin–orbit coupling, which narrows the ground state's gap by 0.11 eV. DD-RSH-CAM's share of exact exchange falls from 100% at short range to 24% at long range, which is the inverse of the crystal's electronic permittivity, and is half way between at 0.4 Å. Where a band edge is made of d levels whose shell isn't full, DD-RSH-CAM's gap can be far too wide: by 1 to 3 eV in the monoxides from MnO to NiO (Liu et al., 2020, J. Phys.: Condens. Matter 32, 015502). In our tests it is 0.7 eV too wide in TiO₂, whose shell is empty, and in LiCoO₂, whose cobalt has no moment, it is 6.5 eV where HSE06 gives 4.2.", "As the Fermi level rises through the gap, the defect's charge goes from +3 to +2, then 0, then −1. (+3/+2) lies 0.36 eV above the valence-band top and 5.28 eV below the conduction-band bottom. (+2/0) lies 1.94 eV above the valence-band top and 3.70 eV below the conduction-band bottom. It takes more than one electron at once (negative U), and there the charge +1 lies 0.50 eV higher. (0/−1) lies 2.58 eV above the valence-band top and 3.06 eV below the conduction-band bottom.", "Counting from the valence-band top, the study from r²SCAN's energies, in HSE06's gap of 4.4 eV, has (+3/+2) at 0.21 eV; (+2/0) at 1.10 eV; (0/−1) at 1.71 eV. That puts (+3/+2) 4.19 eV, (+2/0) 3.29 eV and (0/−1) 2.68 eV below HSE06's conduction-band bottom.", "At a charge of −1, it has 1 V at 1.72 Å and 1 Mg at 2.14 Å, where O had 1 V at 1.73 Å and 1 Mg at 2.11 Å. At a charge of 0, with one unpaired electron and 65% of the atoms' spin on one N, it has 1 V at 1.82 Å and 1 Mg at 2.16 Å, where O had 1 V at 1.73 Å and 1 Mg at 2.11 Å. At a charge of +2, with one unpaired electron and 87% of the atoms' spin on one N, one O and one V, it has 1 O at 1.32 Å, 1 V at 1.90 Å and 1 Mg at 2.27 Å, where O had 1 V at 1.73 Å and 1 Mg at 2.11 Å, and lies 0.3 Å off the site, and one O atom has moved 1.4 Å towards the defect's site. At a charge of +3, it has 1 O at 1.27 Å and 1 Mg at 2.31 Å, where O had 1 V at 1.73 Å and 1 Mg at 2.11 Å (of which 1 V is now 1.95 Å away), and lies 0.4 Å off the site, and one O atom has moved 1.3 Å towards the defect's site.", "At a charge of +3, DD-RSH-CAM leaves a force of 3.2 eV/Å, net of any in the perfect cell, on an atom, so that state might gain up to some tenths of an eV by relaxing.", "In the study in r²SCAN, the last hole at a charge of +3 is bound hardly more deeply, if at all, than one that traps itself in the perfect crystal, which gains 0.47 eV with its self-interaction avoided. So it may belong or pass to the host, and that charge may not be stable.", "The remaining notes are on the crystal's structure and ground state.", "Learned potentials relaxed some other structures of this formula and put them higher, and DFT didn't calculate them, so one may still be lower.", "The ground state's band edges weren't searched for again with spin–orbit coupling, so its gap with that may be too wide.", "Without spin–orbit coupling, a wide gap in r²SCAN of an oxide of Bi is typically within about 10% of the measured edge of absorption."]}, "run_times": {"this_property": ["Our DFT code, r²SCAN DFPT permittivity and Born charges with their ground state (32 atoms, 24 k-points, further k-points of its own for the field's response): 29 s on 16 vCPUs (AMD EPYC).", "Our DFT code, RPA@r²SCAN dielectric matrix at one q-point with its ground state (32 atoms, 2 k-points, 1,857 empty bands, 150 eV screening cutoff): 80 s on 16 vCPUs (AMD EPYC).", "Our DFT code, DD-RSH-CAM single point (32 atoms, 12 k-points): 2.3 min on 16 vCPUs (AMD EPYC).", "Our DFT code, DD-RSH-CAM's screened stand-in single point with band energies (32 atoms, 12 k-points, bands at 5 k-points): 4.0 min on 16 vCPUs (AMD EPYC).", "Our DFT code, r²SCAN single point (32 atoms, 24 k-points): 20 s on 4 vCPUs (AMD EPYC).", "Our DFT code, HSE06 single point with band energies (32 atoms, 12 k-points, bands at 5 k-points): 3.6 min on 16 vCPUs (AMD EPYC).", "Our DFT code, r²SCAN single point with band energies (32 atoms, 48 k-points, bands at 4 k-points): 12 s on 16 vCPUs (AMD EPYC).", "Our DFT code, r²SCAN DFPT Γ-point phonons, permittivity and Born charges with their ground state (32 atoms, 24 k-points, further k-points of its own for the field's response): 99 s on 16 vCPUs (AMD EPYC).", "pydefect, finite-size charge corrections, 25 runs: 2 to 4 s each on 4 vCPUs, summing to 63 s.", "Its runs, timed or not, include those on the perfect crystal, and the semilocal search for the defect's structures."]}}